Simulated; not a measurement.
{"property": "adsorption energy", "adsorbate": "AlCl3", "adsorbate_name": "aluminium trichloride", "adsorbate_formula": "AlCl3", "surface": "bare α-Al₂O₃(1-102)", "series": ["Adsorption of the methylaluminium chlorides on bare α-Al₂O₃(1-102), changing the number of Cl", "Adsorption of compounds of Al on bare α-Al₂O₃(1-102), changing the ligands", "Adsorption of AlCl3 on bare Al₂O₃, changing its form and face", "Adsorption of AlCl3 on α-Al₂O₃(1-102), changing how the surface is ended"], "definition": "The energy of the slab with one adsorbate, less those of the relaxed clean slab and the free adsorbate, so that a negative one means binding. It has no zero-point, thermal or spin–orbit term.", "method": "Plane-wave PAW DFT, with a dipole correction and Gaussian smearing of 0.01 eV, extrapolated to none. r²SCAN+rVV10 relaxed the slabs at a cutoff of 570 eV with the Γ point. rev-vdW-DF2, RPBE-D3, HSE06-D3 and ωB97M-V are self-consistent single points on those structures, at 510 eV (570 for ωB97M-V). D3 is the dftd3 library's, with zero damping for RPBE and Becke–Johnson damping for HSE06. The free adsorbate is in a box, at Γ. The DFT code's cutoffs are the middle of a smooth edge, and its single points have its search for lower electronic states. The slab's runs have no spin, and that with the adsorbate was tested for a magnetic state.", "slab": "The slab was cut from the bulk crystal, with 3 layers of five planes, of which the lowest is held. Its back is bare and relaxed. Its cell has 90 O and 60 Al, and one adsorbate on one side, which is 0.82 per nm².", "search": "The learned potential PET-MAD with D3 and another learned potential proposed poses from 208 starts and 48 further moves. DFT took a few steps in 9 trials, and went on to relax 3. The search was for the whole molecule, and didn't look for its reactions, whose products may lie much lower. Starts were put in contact, so a barrier may lie between the gas and a structure here.", "known_errors": "Against 25 measured energies of small molecules on bare MgO, TiO₂ and ZnO, r²SCAN+rVV10 passed our check. It missed them by 0.12 eV on average (20% of their mean), always binding too strongly, and changes between like cases by 0.08 eV (23%). The other methods' errors in the energies were 9% in rev-vdW-DF2, 17% in RPBE-D3, 24% in HSE06-D3 and 19% in ωB97M-V. None of those adsorbates had Al or Cl, so this case counts as unchecked. In 76 adsorptions of molecules on silicon and, less often, its oxide and nitride, mostly weak ones, the mean differences from our values corrected to CCSD(T) were 8% (0.05 eV) for r²SCAN+rVV10, 10% for rev-vdW-DF2, 12% for ωB97M-V, 15% for RPBE-D3 and 17% for HSE06-D3. In 70 random cases, two searches that were at least as thorough as this one differed by over 0.05 eV in five (by up to 1.2 eV, or about 50%), and in a sixth only one of them found a minimum with the molecule whole. So a lower structure is missed in a few per cent or more. In 25 cases, 1.3 to 2 times the area moved the energy by 0.02 eV on average (1%), and 0.19 at most. In 27 cases on nine crystalline faces, a slab half as thick again moved it by 0.01 eV on average (1%) and 0.08 at most, but on rutile TiO₂(110) the thickness moved it by up to 0.3 eV (12%).", "notes": ["The energies count from a single molecule, but its vapour can be largely dimers or larger clusters, from which it would bind less strongly."], "adsorption_energy_eV": {"r²SCAN+rVV10": -3.64, "rev-vdW-DF2": -3.24, "RPBE-D3": -3.02, "HSE06-D3": -3.92, "ωB97M-V": -3.72}, "agreement": "The 5 functionals agree on the sign. They span 0.90 eV, or 25% of r²SCAN+rVV10's value.", "the_same_from_half_of_Al2Cl6_eV": {"r²SCAN+rVV10": -2.93, "rev-vdW-DF2": -2.61, "RPBE-D3": -2.45, "HSE06-D3": -3.21, "ωB97M-V": -3.04}, "log10_of_the_desorption_rate_per_s": {"about": "Only an estimate, which takes the binding energy for the barrier. Its prefactor of 1e16 per second is assumed, and could be off by two or three powers of ten. Each 0.1 eV of error in the energy is about another, and r²SCAN+rVV10 mostly binds too strongly, so the true rate is probably higher, and may lie outside the range. A reaction may come first.", "150 °C": {"r²SCAN+rVV10": -27, "range_over_the_functionals": [-31, -20]}, "300 °C": {"r²SCAN+rVV10": -16, "range_over_the_functionals": [-18, -11]}}, "in_r²SCAN+rVV10": {"geometry": {"about": "A bond here is a distance within 0.4 Å of the sum of two covalent radii, or 0.3 Å with H.", "binding": "Its Al is bonded to 2 O of the surface; 3 of its Cl are each bonded to 1 Al of the surface.", "bonds_to_the_surface": {"adsorbate Al (which had bonds to 3 Cl) to surface O (which had bonds to 3 Al)": {"ang": [1.84, 1.9], "bond_index_ICOBI": [0.42, 0.37]}, "adsorbate Cl (which had bonds to 1 Al) to surface Al (which had bonds to 5 O)": {"ang": [2.37, 2.43, 2.63], "bond_index_ICOBI": [0.45, 0.44, 0.31]}}, "height_of_its_lowest_Al_over_the_outermost_O_ang": 1.28, "its_most_changed_bonds_free_and_adsorbed_ang": {"Al–Cl": [[2.066, 2.284], [2.066, 2.255], [2.066, 2.219]]}, "angles_free_and_adsorbed_deg": {"at its bonded Al": [[120.0, 120.0, 120.0], [87.9, 116.0, 118.2]]}, "largest_move_in_the_slab_but_for_H_ang": {"Al": 0.21}, "shortest_distance_to_its_periodic_images_ang": 7.36}, "parts_of_the_energy_eV": {"straining_the_slab": 1.39, "straining_the_adsorbate": 1.89, "joining_the_two_in_those_shapes": -6.92}, "rVV10's_term_within_the_whole_eV": -0.48, "bader_charges_e": {"net_on_the_adsorbate's_atoms": 0.01, "at_its_closest_bonds_before_and_after": {"adsorbate Al (which had bonds to 3 Cl)": [2.44, 2.53], "surface O (which had bonds to 3 Al)": [-1.7, -1.74], "adsorbate Cl (which had bonds to 1 Al)": [-0.81, -0.84], "surface Al (which had bonds to 5 O)": [2.58, 2.58]}}, "dipole_of_the_free_adsorbate_debye": 0.0, "shift_of_the_vacuum_level_on_adsorption_eV": 0.64, "vibrations": {"about": "Harmonic and unscaled. The slab is fixed but for atoms bonded to the adsorbate (unless 6.5 or more times as heavy as their partner), so some modes are partly the slab's. The zero-point change is with all of it fixed. The adsorbed list has only modes with over 12% of their kinetic energy on the adsorbate, so it may lack the Al–O and Al–Cl stretching against the surface, in which mostly the slab's lighter atom moves. Modes against the surface are rough, and those under 100 cm⁻¹ aren't listed.", "free_per_cm": [626, 624, 385, 200, 146, 145], "adsorbed_per_cm": [576, 557, 550, 435, 422, 402, 385, 363, 337, 311, 291, 246, 221, 198, 178, 159, 124, 103], "change_of_zero_point_energy_on_adsorption_eV": 0.05}, "other_relaxed_structures": [{"binding": "Its Al is bonded to 1 O of the surface; 1 of its Cl is bonded to 1 Al of the surface.", "closest_bonds": ["adsorbate Al (which had bonds to 3 Cl) to surface O (which had bonds to 3 Al), 1.75 Å", "adsorbate Cl (which had bonds to 1 Al) to surface Al (which had bonds to 5 O), 2.51 Å"], "energy_from_the_same_zero_eV": -3.44}, {"binding": "Its Al is bonded to 1 O of the surface; 2 of its Cl are each bonded to 1 Al of the surface.", "closest_bonds": ["adsorbate Al (which had bonds to 3 Cl) to surface O (which had bonds to 3 Al), 1.76 Å", "adsorbate Cl (which had bonds to 1 Al) to surface Al (which had bonds to 5 O), 2.42 Å"], "energy_from_the_same_zero_eV": -3.42}], "structure": {"about": "In Å, from the slab's nearest atom, with z along the outward normal.", "cell_ang": [[10.798, 0.0, 0.0], [0.674, 11.272, 0.0], [0.0, 0.0, 30.0]], "adsorbate": ["Al -0.36 -1.27 1.28", "Cl 1.83 -1.23 1.91", "Cl -0.46 -3.39 2.03", "Cl -1.75 0.17 2.24"], "nearest_atoms_of_the_slab": ["O 0.00 0.00 0.00", "O -1.77 -1.77 0.10", "Al -1.03 -3.43 -0.26", "Al 2.48 -2.25 -0.21", "Al -1.81 0.08 -0.38", "O 0.57 -2.47 -0.86", "O 2.23 -0.46 -0.97", "O -2.45 -4.50 -0.02", "Al 0.46 -0.82 -1.73", "O 4.24 -2.21 -0.01", "O -0.17 -5.01 -0.92", "Al 1.43 1.22 -0.44", "O 2.27 -4.06 0.01", "O -1.38 -0.66 -2.10", "O -1.94 1.80 -0.95", "O -3.58 -0.24 -0.91", "O 4.68 0.45 -0.02"]}}, "orbital_levels_from_the_vacuum_eV": {"about": "A thin slab's edges differ from a thick crystal's, and may be those of either face. An empty level within 1.2 eV of the vacuum is left out.", "r²SCAN+rVV10": {"clean_slab_over_the_whole_zone": {"highest_filled": -6.55, "lowest_empty": -1.76}, "free_adsorbate": {"highest_filled": -8.32, "lowest_empty": -1.8}, "with_the_adsorbate_on_the_mesh": {"highest_filled": -7.14, "lowest_empty": -2.35, "shares_of_those_on_the_adsorbate": [0.01, 0.0]}}, "HSE06": {"clean_slab_over_the_whole_zone": {"highest_filled": -7.35, "lowest_empty": -1.57}, "free_adsorbate": {"highest_filled": -9.01, "lowest_empty": -1.85}, "with_the_adsorbate_on_the_mesh": {"highest_filled": -7.97, "lowest_empty": -2.19, "shares_of_those_on_the_adsorbate": [0.02, 0.0]}}}, "runs_below": "They are those on the slab with its adsorbate, and any that ran out of memory. The references' had like inputs, and are left out with their warnings. The first steps were stopped after six on purpose, which the DFT code can call a failure.", "run_times": ["relaxations with a learned potential, and not DFT (154 atoms): 28 s on one shared H100.", "search for poses with the learned potential PET-MAD-S 1.6.0 and D3 (154 atoms): 1,227 s on 16 vCPUs (Intel Xeon).", "r²SCAN+rVV10 first steps from several poses in the DFT code, 3 runs (154 atoms): 63 to 306 s each on 8 vCPUs (AMD EPYC).", "r²SCAN+rVV10 relaxation (154 atoms): 80 s on 8 vCPUs (Intel Xeon).", "r²SCAN+rVV10 forces at displaced structures, for vibrations, in the DFT code (154 atoms): 1,091 s on 8 vCPUs (AMD EPYC).", "r²SCAN+rVV10 single point, 3 runs (154 atoms): 134 to 221 s each on 8 vCPUs (AMD EPYC).", "rev-vdW-DF2 and RPBE single points (154 atoms): 39 s on 8 vCPUs (AMD EPYC).", "HSE06 single point (154 atoms): 15 s on one H200.", "ωB97M-V single point (154 atoms): 22 s on one H200."]}